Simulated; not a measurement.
{"formula": "CaPd10P3", "space_group": "Fm-3m", "property": "orbital make-up of the electronic states", "method": {"name": "r²SCAN, with Löwdin's projections of the states", "program": "our DFT code", "known_error": "In our tests on 61 crystals, our DFT code and VASP agreed within 0.05 eV on a centre and 1 point on a share nine times in ten, but another choice of orbitals often changes a share by 10 to 60% of itself, and typically moves a centre by 0.1 eV, or by 0.3 for an early metal's d and 0.7 for a metal's p."}, "notes": ["Our DFT code projects the states on free atoms' orbitals, made orthogonal by Löwdin's method, and our own script averages over energy, so counts and shares are approximate.", "A shell's centre is the mean energy of the middle 80% of its filled states, over all its element's atoms, and its marks are the means around their 10% and 90% points. Its count includes its share of the bonds, so a formally empty shell has one too.", "Energies are from the Fermi level, and states are counted down to −12 eV, or −17 for P 3p. A shell may have gaps between its marks, so its centre is a mean and needn't be a level. Weight in a distant band can pull a mark far out, and the centre too.", "Densities of states are of both spins, and are converged to about 5%, except beside narrow peaks and in dips. Those at the Fermi level are averaged over about 0.1 eV, so beside a steep edge they take in its tail.", "The rest of the states lies in shells that aren't named, such as most elements' outer s, or in no orbital, as between the atoms. Most metals' empty p shells aren't projected on, so their neighbours' counts and shares take in part of that weight.", "The empty d shell of Ca is projected on for the shares, and not for the counts.", "The d shell of Ca is wide enough to take in part of the neighbours' states, so its weight at the Fermi level can be too high."], "values": {"filled_shells": {"Pd 4d": {"electrons_per_atom": 9.2, "centre_eV": -3.14, "lower_mark_eV": -5.3, "upper_mark_eV": -1.3}, "P 3p": {"electrons_per_atom": 3.5, "centre_eV": -5.37, "lower_mark_eV": -7.2, "upper_mark_eV": -1.0}}, "states_at_the_fermi_level_per_eV_per_atom": 0.22, "mean_states_per_eV_per_atom_in_ranges_from_the_fermi_level": {"−1.5 to 0 eV": 0.77, "−0.3 to 0 eV": 0.41, "0 to 0.3 eV": 0.2, "0 to 1.5 eV": 0.34}, "shares_at_the_fermi_level_percent": {"Pd 4d": 50, "P 3p": 20, "Ca 3d": 3, "the rest": 27}, "states_at_the_fermi_level_per_eV_per_atom_of_its_element": {"Ca 3d": 0.086, "Pd 4d": 0.16, "P 3p": 0.21}}, "structure": {"cell": {"a": 12.092}, "sites": [["Ca", "8c", 0.25, 0.25, 0.25], ["Pd", "32f", 0.3859, 0.3859, 0.3859], ["Pd", "48h", 0, 0.1722, 0.1722], ["P", "24e", 0.2601, 0, 0]], "relaxed_in": "r²SCAN", "starting_structure": "a calculated one from the Alexandria database"}, "ground_state": {"method": "r²SCAN", "program": "our DFT code", "energy_above_hull_meV_per_atom": 19, "magnetic_order": "none"}, "notes_on_the_results": {"notes": ["Within 1.5 eV of the Fermi level the density of states, per eV and atom and averaged over about 0.1 eV, is highest (1.73) at −1.35 eV. Within 1.5 eV of the Fermi level it is lowest (0.16) at +0.10 eV."]}, "run_times": {"this_property": ["Our DFT code, r²SCAN single point with density of states, 2 runs (28 atoms, 5×5×5 k-mesh, 10×10×10 k-mesh for the density of states): 35 to 64 s each on 16 vCPUs (Intel Xeon).", "Of these, the runs added for the analysis of the shells (methods run: r²SCAN) used 9.3 vCPU-minutes.", "Of these, the runs added for the analysis of the Fermi level (methods run: r²SCAN) used 17 vCPU-minutes.", "A calculation may also rest on runs that weren't added for it."]}}